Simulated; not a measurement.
{"formula": "Na2NiRhO4", "space_group": "P2/m", "property": "Bader charges", "method": {"name": "r²SCAN+U (U = 2.4 eV on Ni), with Bader's analysis of the density", "program": "our DFT code", "known_error": "In our tests on over 100 crystals, our DFT code's and VASP's mean charges of an element differed by 0.01 e in the median, and by about 0.3 e at most, in perchlorates, where our DFT code's match a calculation with all the electrons."}, "notes": ["A Bader charge is not an oxidation state: in a salt it's usually smaller, and in an alloy it also counts how the atoms share the space.", "Our own script averages the atoms' charges, and gives any maximum of the density on a bond between two like atoms of a non-metal or metalloid to those atoms.", "Electrons between the atoms, as in an electride, count as an atom's unless the density has a maximum there.", "The remaining notes are on the crystal's structure and ground state.", "r²SCAN+U can choose the wrong magnetic order, or give one to a crystal that really has none."], "caution": "The crystal's structure or ground state is in some doubt; see the notes after the results.", "structure": {"cell": {"a": 5.29, "b": 3.05, "c": 5.491, "beta": 109.19}, "sites": [["Na", "1a", 0, 0, 0], ["Na", "1e", 0.5, 0.5, 0], ["Ni", "1f", 0, 0.5, 0.5], ["Rh", "1g", 0.5, 0, 0.5], ["O", "2m", 0.2397, 0, 0.6942], ["O", "2n", 0.2733, 0.5, 0.2924]], "relaxed_in": "r²SCAN+U (U = 2.4 eV on Ni)", "starting_structure": "a calculated one from the Alexandria database"}, "values": {"mean_charges_e": {"Na": 0.87, "Ni": 1.31, "Rh": 1.5, "O": -1.13}, "mean_basin_volumes_Å3": {"Na": 7.5, "Ni": 8.8, "Rh": 11.3, "O": 12.2}}, "ground_state": {"method": "r²SCAN+U", "program": "our DFT code", "energy_above_hull_meV_per_atom": 0, "magnetic_order": "ferrimagnetic"}, "notes_on_the_results": {"notes": ["The remaining notes are on the crystal's structure and ground state.", "The crystal comes out as a metal with its U, which suits insulators: a U favours moments, and an order of charges or orbitals that would open a gap can be missed.", "The ground state leaves out spin–orbit coupling, which is strong on Rh, and can change or remove the moments, and with them the order and any gap."]}, "run_times": {"this_property": ["Our DFT code, r²SCAN+U single point with Bader charges (8 atoms, 1,024 k-points, spin-polarised): 24 s on 16 vCPUs (AMD EPYC)."]}}